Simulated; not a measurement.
{"formula": "NdCrS3", "space_group": "Pnma", "property": "electronic permittivity and Born charges", "method": {"name": "HSE06 perturbation theory, with the ions held, on the structure from r²SCAN, in its magnetic order", "program": "our DFT code", "known_error": "In our tests of HSE06 on 15 magnetic insulators, beside four in which it gave no value or didn't finish, the electronic permittivity was typically 6% from the measured one, and no crystal's mean error was much over 10%, except in two compounds of Eu, whose values were 20 and 51% too high, but no tested crystal had 4f in the core."}, "notes": ["The structure's stability wasn't tested in HSE06.", "The remaining notes are on the crystal's structure and ground state.", "The measured crystal that matches it was made under high pressure, and may be only metastable at normal pressure.", "Nd is calculated as trivalent, with its 4f electrons held in the core, so their moment and levels are left out. Its PAW file is pslibrary's, regenerated with an added f projector that was set by agreement with VASP.", "r²SCAN can choose the wrong magnetic order, or give one to a crystal that really has none."], "caution": "Some of these results are doubtful; see the notes after them.", "structure": {"cell": {"a": 7.729, "b": 3.777, "c": 13.154}, "sites": [["Nd", "4c", 0.0907, 0.25, 0.171], ["Cr", "4c", 0.3452, 0.25, 0.9484], ["S", "4c", 0.1955, 0.25, 0.7899], ["S", "4c", 0.3374, 0.25, 0.5047], ["S", "4c", 0.4831, 0.25, 0.1097]], "relaxed_in": "r²SCAN", "starting_structure": "a measured one from the Crystallography Open Database"}, "values": {"electronic_permittivity": null, "refractive_index": null, "principal_refractive_indices": null, "birefringence": null, "reflectance_below_the_gap": null, "electronic_polarisability_Å3_per_formula_unit": null, "electronic_permittivity_tensor": null, "born_charges_e": null}, "ground_state": {"method": "r²SCAN", "program": "our DFT code", "energy_above_hull_meV_per_atom": 0, "magnetic_order_without_4f_moments": "antiferromagnetic"}, "notes_on_the_results": {"notes": ["The numbers that follow are only as calculated, and are too unsure to count as results. The response to a field didn't converge with the k-points of our usual mesh, and a run on a finer one gave no result.", "Electronic permittivity ε∞, with the ions held: 8.41 along a, 9.22 along b and 8.15 along c, with a mean of 8.59. Well below the gap and above the vibrations, the mean gives a refractive index of 2.931, and the birefringence is 0.182.", "Born charges in e, as means over directions: Nd +4.27 (principal values +3.62, +4.43 and +4.76), Cr +2.48 (principal values +1.48, +2.32 and +3.65), S1 −2.36 (principal values −2.74, −2.23 and −2.10), S2 −2.34 (principal values −3.23, −2.37 and −1.42), S3 −2.06 (principal values −2.42, −1.95 and −1.82).", "Where the gap without exact exchange is narrow or closed, as it is here, HSE06's electronic permittivity can be far off.", "The remaining notes are on the crystal's structure and ground state.", "Against the structure on which the magnetic orders were first compared, the lowest one's relaxation strains the crystal by up to 1.1% and shifts atoms by up to 0.05 Å.", "Without a U, the gap in r²SCAN of a compound with moments on an open d shell can be several times too narrow."]}, "run_times": {"this_property": ["Our DFT code, HSE06 single point (20 atoms, 24 k-points, spin-polarised): 8.5 min on 16 vCPUs (AMD EPYC).", "Our DFT code, HSE06 DFPT permittivity and Born charges with their ground state (20 atoms, 24 k-points, spin-polarised): 63 min on 32 vCPUs (AMD EPYC).", "Our DFT code, PBEsol+U single point, 12 runs (20 atoms, spin-polarised): from 14 s (16 k-points, light settings) to 44 s (24 k-points) on 4 vCPUs (AMD EPYC), summing to 5.7 min.", "Our DFT code, PBEsol+U single point (20 atoms, 120 k-points, spin-polarised): 32 s on 16 vCPUs (AMD EPYC).", "Our DFT code, PBEsol+U search for the lowest filling of the orbitals, 2 runs (20 atoms, 8 k-points, spin-polarised, light settings): 11 to 12 s each on 4 vCPUs (AMD EPYC).", "Our DFT code, PBEsol+U single point with band energies, 2 runs (20 atoms, 120 k-points, spin-polarised): 41 s (bands at 4 k-points) and 92 s (bands at 96 k-points) on 16 vCPUs (AMD EPYC).", "Our DFT code, HSE06 DFPT permittivity and Born charges with their ground state, out of memory (20 atoms, 135 k-points, spin-polarised): 30 min on 32 vCPUs (AMD EPYC).", "Together these used 53 vCPU-hours."]}}